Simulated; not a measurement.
{"series": "W adatoms on Rh(111), with a pseudomorphic cap beneath them", "what_changes": "the cap", "about": "These values are gathered from the members' own records, and the series may have further members that aren't given here. A pair of members is compared in the methods that have both. The methods disagree on it if two put it in opposite orders, each by more than any stated margin, and it's otherwise too close to tell if one is within that margin. Signs are counted likewise. A percentage is null where the mean size is within the margin. Agreement between methods doesn't show that they're right.", "quantities": [{"quantity": "barrier for hopping, in the easiest direction, in eV", "methods_and_checks": [{"for": ["none"], "about": "Plane-wave PAW in the DFT code. Sites and paths were searched on a learned potential that was corrected to each member's first method, and were converged in every semilocal one, while any hybrid's values are single points. A barrier for hopping is the highest saddle on the lowest route that was found from the adatom's lowest site to a copy of it, less that site's energy. On flat faces, mostly of metals, r²SCAN+rVV10's barriers have a median error of 26% against 87 measurements, which misses our mark of 20%."}, {"for": ["2 Cu layers", "1 Ru layer", "2 Ru layers", "1 Ir layer", "2 Ir layers"], "about": "Plane-wave PAW in the DFT code. Sites and paths were searched on a learned potential that was corrected to each member's first method, and were converged in every semilocal one, while any hybrid's values are single points. A barrier for hopping is the highest saddle on the lowest route that was found from the adatom's lowest site to a copy of it, less that site's energy. On flat faces, mostly of metals, r²SCAN+rVV10's barriers have a median error of 26% against 87 measurements, which misses our mark of 20%. No strained, capped, alloyed or partly covered metal was among them."}], "members": [{"member": "none", "note": "Its own record lists a doubt.", "PBEsol": 0.466, "r²SCAN+rVV10": 0.463, "RPBE": 0.435}, {"member": "2 Cu layers", "note": "Its own record lists a doubt, and the adatom is only metastable on the surface. A rearranged structure has an adsorption energy of -6.17 eV in PBEsol.", "PBEsol": 0.441, "r²SCAN+rVV10": 0.193, "RPBE": 0.053}, {"member": "1 Ru layer", "note": "Its own record lists a doubt.", "PBEsol": 0.554, "r²SCAN+rVV10": 0.556, "RPBE": 0.515}, {"member": "2 Ru layers", "note": "Its own record lists a doubt.", "PBEsol": 0.645, "r²SCAN+rVV10": 0.667, "RPBE": 0.602}, {"member": "1 Ir layer", "note": "Its own record lists a doubt.", "PBEsol": 0.6, "r²SCAN+rVV10": 0.596, "RPBE": 0.579}, {"member": "2 Ir layers", "note": "Its own record lists a doubt.", "PBEsol": 0.644, "r²SCAN+rVV10": 0.647, "RPBE": 0.637}], "agreement": {"margin": 0.02, "all methods": {"on_each_member's_sign": {"agree": 6, "disagree": 0}, "on_each_pair's_order": {"agree": 14, "disagree": 0, "too_close_to_tell": 1}}, "r²SCAN+rVV10 against PBEsol": {"on_each_member's_sign": {"agree": 6, "disagree": 0}, "on_each_pair's_order": {"agree": 14, "disagree": 0, "too_close_to_tell": 1}, "mean_difference": -0.038, "mean_absolute_difference_as_percent_of_the_mean_size": 8.4, "mean_absolute_difference_in_changes_between_members_as_percent_of_their_mean_size": 86.0}, "RPBE against PBEsol": {"on_each_member's_sign": {"agree": 6, "disagree": 0}, "on_each_pair's_order": {"agree": 14, "disagree": 0, "too_close_to_tell": 1}, "mean_difference": -0.0882, "mean_absolute_difference_as_percent_of_the_mean_size": 15.8, "mean_absolute_difference_in_changes_between_members_as_percent_of_their_mean_size": 123.7}}}, {"quantity": "adsorption energy, in eV", "methods_and_checks": ["Plane-wave PAW in the DFT code. Sites and paths were searched on a learned potential that was corrected to each member's first method, and were converged in every semilocal one, while any hybrid's values are single points. An adsorption energy is from the clean slab and the free atom, and is negative where the atom binds. Against 26 measured adsorption energies of metal atoms, nearly all on metals, r²SCAN+rVV10's median error is 26% (0.53 eV; always guessing the measured median gives 15%), and it binds too strongly in 21. That misses our mark of 10%."], "members": [{"member": "none", "note": "Its own record lists a doubt.", "PBEsol": -7.266, "r²SCAN+rVV10": -6.371, "RPBE": -5.911}, {"member": "1 Cu layer", "note": "Its own record lists a doubt, and the adatom is only metastable on the surface. A rearranged structure has an adsorption energy of -7.73 eV in PBEsol.", "PBEsol": -5.955, "r²SCAN+rVV10": -5.182, "RPBE": -4.347}, {"member": "2 Cu layers", "note": "Its own record lists a doubt, and the adatom is only metastable on the surface. A rearranged structure has an adsorption energy of -6.17 eV in PBEsol.", "PBEsol": -4.185, "r²SCAN+rVV10": -3.384, "RPBE": -2.722}, {"member": "1 Ru layer", "note": "Its own record lists a doubt.", "PBEsol": -8.047, "r²SCAN+rVV10": -7.254, "RPBE": -6.723}, {"member": "2 Ru layers", "note": "Its own record lists a doubt.", "PBEsol": -7.434, "r²SCAN+rVV10": -6.588, "RPBE": -6.121}, {"member": "1 Ir layer", "note": "Its own record lists a doubt.", "PBEsol": -7.434, "r²SCAN+rVV10": -6.751, "RPBE": -6.318}, {"member": "2 Ir layers", "note": "Its own record lists a doubt.", "PBEsol": -7.459, "r²SCAN+rVV10": -6.671, "RPBE": -6.25}], "agreement": {"margin": 0.02, "all methods": {"on_each_member's_sign": {"agree": 7, "disagree": 0}, "on_each_pair's_order": {"agree": 19, "disagree": 1, "too_close_to_tell": 1}}, "r²SCAN+rVV10 against PBEsol": {"on_each_member's_sign": {"agree": 7, "disagree": 0}, "on_each_pair's_order": {"agree": 19, "disagree": 1, "too_close_to_tell": 1}, "mean_difference": 0.797, "mean_absolute_difference_as_percent_of_the_mean_size": 11.7, "mean_absolute_difference_in_changes_between_members_as_percent_of_their_mean_size": 5.4}, "RPBE against PBEsol": {"on_each_member's_sign": {"agree": 7, "disagree": 0}, "on_each_pair's_order": {"agree": 19, "disagree": 1, "too_close_to_tell": 1}, "mean_difference": 1.34, "mean_absolute_difference_as_percent_of_the_mean_size": 19.6, "mean_absolute_difference_in_changes_between_members_as_percent_of_their_mean_size": 13.7}}}]}